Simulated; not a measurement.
{"formula": "SrYCoO4", "space_group": "I4mm", "property": "spin–orbit splittings at the band edges", "method": {"name": "r²SCAN with spin–orbit coupling", "program": "dft", "known_error": "In our tests on 11 semiconductors with no atom heavier than tellurium, r²SCAN's split-off energies were typically 5% under the measured ones (in Carrier and Wei, arXiv:cond-mat/0403409), while its gaps are usually too narrow, and its spin splittings have had only one test against measurement (Sakano et al., arXiv:1205.3005)."}, "notes": ["The bands, and so the gap, were made self-consistent with spin–orbit coupling, with no atom moved.", "Coordinates of k are in the reciprocal axes of the conventional cell.", "The remaining notes are on the crystal's structure and ground state.", "In a compound of low-spin Fe, Co or Ni without moments, the gap in r²SCAN+U can be too wide as well as too narrow."], "caution": "Some of these results are doubtful; see the notes after them.", "values": {"r²SCAN_gap_without_the_coupling_eV": 0.63, "r²SCAN_gap_with_the_coupling_eV": 0.61, "valence_top_at": "near k = (0.49, 0.49, 0.5)", "conduction_bottom_at": "Γ", "valence_spin_splitting_meV": 5, "conduction_spin_splitting_meV": 0, "conduction_spin_splitting_coefficient_α_eV_Å": 0.06}, "structure": {"cell": {"a": 3.73, "c": 11.929}, "sites": [["Sr", "2a", 0, 0, 0], ["Y", "2a", 0, 0, 0.28], ["Co", "2a", 0, 0, 0.6398], ["O", "2a", 0, 0, 0.4699], ["O", "2a", 0, 0, 0.8018], ["O", "4b", 0, 0.5, 0.1554]], "relaxed_in": "r²SCAN+U (U = 2.3 eV on Co)", "starting_structure": "a calculated one from the Materials Project"}, "ground_state": {"method": "r²SCAN+U", "program": "dft", "energy_above_hull_meV_per_atom": 54, "magnetic_order": "none"}, "notes_on_the_results": {"notes": ["r²SCAN's gap with the coupling, 0.61 eV, is well under HSE06's with spin–orbit coupling, 3.01, which can make the spin splittings many times too large.", "Without the coupling, the valence edge at the zone-boundary point k = (0.5, 0.5, 0.5) has three levels within 127 meV. With it, the second pair of levels there lies 129 meV lower than the first, and the third 168 meV lower. The closest fit to one threefold level has a split-off energy of 82 meV, with the reverse of the coupling's sign in p orbitals. That doesn't count as a value, since unrelated levels can fit an energy so far under their spread by chance.", "Without the coupling, the conduction edge isn't a threefold level that lies clear of the other bands, so it gets no split-off energy.", "Spins at the valence edge: the band's two branches lie 5.1 meV apart. The edge is a valley away from the k-points at which time reversal makes them meet, so it has no linear coefficient. Of such points the band comes nearest to the edge at the zone-boundary point k = (0.5, 0.5, 0), 21 meV lower, near which its branches part by 2αk, with α of 0.11 eV Å along [1 −1 0], 0.07 along [1 1 0], and next to nothing at right angles to both.", "Spins at the conduction edge: the band's two branches lie within 1 meV of each other. Near Γ they part by 2αk, with a linear coefficient α of 0.06 eV Å across [0 0 1] and next to nothing along it. The spins circle round the point at right angles to k, in Rashba's pattern. Their component along any one axis makes up at most 50% of their squared length, with each direction of k weighted by its splitting squared. Rashba's pattern makes up 100% of the spins' squared length, with the same weights."]}, "run_times": {"this_property": ["r²SCAN single point, 2 runs (7 atoms): 8 s (100 k-points) and 12 s (512 k-points) on 4 vCPUs (AMD EPYC).", "r²SCAN single point with band energies, 2 runs (7 atoms, 288 k-points): 9 s (bands at 10 k-points) and 17 s (bands at 153 k-points) on 4 vCPUs (AMD EPYC).", "r²SCAN+SOC single point with band energies (7 atoms, 200 k-points, with a search for the band edges over many further k-points): 14 s on 16 vCPUs (AMD EPYC).", "Together these used 6.8 vCPU-minutes."]}}